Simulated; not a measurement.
{"formula": "Rb3PS4", "space_group": "Pnma", "property": "band gap", "method": {"name": "HSE06, without phonons or spin–orbit coupling, but for the values that name the coupling", "program": "dft"}, "caution": "The crystal's structure or ground state is in some doubt; see the notes after the results.", "structure": {"cell": {"a": 9.243, "b": 10.911, "c": 9.225}, "sites": [["Rb", "4c", 0.1547, 0.25, 0.0912], ["Rb", "8d", 0.0401, 0.5401, 0.2949], ["P", "4c", 0.223, 0.25, 0.5207], ["S", "4c", 0.0184, 0.25, 0.4318], ["S", "4c", 0.2096, 0.25, 0.7422], ["S", "8d", 0.1709, 0.5948, 0.9551]], "relaxed_in": "r²SCAN+rVV10", "starting_structure": "a measured one from the Crystallography Open Database"}, "values": {"band_gap_eV": 4.08, "gap_type": "direct", "valence_top_at": "Γ", "conduction_bottom_at": "Γ", "least_direct_gap_eV": 4.08, "band_gap_with_spin_orbit_eV": 4.08}, "ground_state": {"method": "r²SCAN+rVV10", "program": "dft", "energy_above_hull_meV_per_atom": 0, "band_gap_eV": 3.37, "magnetic_order": "none"}, "notes_on_the_results": {"notes": ["Spin–orbit coupling doesn't change the gap in r²SCAN on this structure, and so is taken not to change HSE06's.", "The remaining notes are on the crystal's structure and ground state.", "Learned potentials relaxed some other structures of this formula and put them higher, and DFT didn't calculate them, so one may still be lower."], "on_the_method": {"known_error": "In our tests on crystals other than halides to which it gave 4 to 6 eV, HSE06 missed 14 measured band gaps by 0.4 eV on average, nearly always too narrow, and 28 edges of absorption by as much, either way."}}, "run_times": {"this_property": ["HSE06 single point with band energies (32 atoms, 8 k-points, bands at 5 k-points): 32 s on 32 vCPUs (AMD EPYC).", "r²SCAN single point, 2 runs (32 atoms): 10 s (3×3×3 k-mesh) and 14 s (54 k-points) on 16 vCPUs (AMD EPYC).", "r²SCAN single point with band energies, 2 runs (32 atoms, 3×3×3 k-mesh): 10 s (bands at 4 k-points) and 28 s (bands at 47 k-points) on 16 vCPUs (AMD EPYC).", "r²SCAN+SOC single point with band energies (32 atoms, 3×3×3 k-mesh, with a search for the band edges over many further k-points): 51 s on 16 vCPUs (AMD EPYC).", "Together these used 47 vCPU-minutes.", "Of these, the runs added for a study of the band edges with spin–orbit coupling (methods run: r²SCAN, r²SCAN+SOC) used 30 vCPU-minutes.", "A calculation may also rest on runs that weren't added for it."]}}